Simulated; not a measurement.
{"formula": "SrCO3", "space_group": "Pnma", "property": "point defect", "of": {"defect": "La on Sr's site"}, "method": {"name": "r²SCAN supercell at one k-point, searched from several starting structures in PBEsol, corrected for its size, and set against HSE06's band edges", "program": "VASP 6.6.1, with our DFT code for the band edges and the permittivity, and pydefect 0.10.1 for the correction"}, "notes": ["Charges from +1 to −1 were calculated, in a supercell of 80 atoms whose images lie 10.3 Å apart. There, at one mean-value k-point, away from Γ, VASP relaxed twelve defect structures with PBEsol, and then, with r²SCAN, the best at each charge that the defect held. A relaxation stops, often at its first step in the second functional, once it is predicted to gain under 4 meV more in the first or 8 meV in the second, and that gain is counted. One that runs out of steps may have up to 50 meV left. The size correction (after Kumagai and Oba) uses a static permittivity of 6.3 to 7.9 by axis.", "Where La has a partly filled d or f shell, its levels are less sure, since r²SCAN misplaces such a shell.", "This La has its usual valence at a charge of +1, so at −1 the last electrons may be trapped on the host's atoms beside it. Only the nearest neighbours are listed, so longer bonds may be left out. HSE06 often makes so wide a gap too narrow, by a few tenths of an eV or, in the widest, by over 2 eV, so levels may lie further from one edge or both than is given, and one just inside the true gap may be missed. The edges' error also passes into the formation energies of charged states, and of those with a shallow or localised carrier.", "The remaining notes are on the crystal's structure and ground state.", "The gap in r²SCAN is typically 20 to 30% too narrow, by our tests."], "structure": {"cell": {"a": 5.987, "b": 5.114, "c": 8.434}, "sites": [["Sr", "4c", 0.2434, 0.25, 0.0837], ["C", "4c", 0.087, 0.25, 0.7416], ["O", "4c", 0.0963, 0.25, 0.5894], ["O", "8d", 0.0876, 0.0321, 0.8183]], "relaxed_in": "r²SCAN", "starting_structure": "a measured one from the Crystallography Open Database"}, "values": {"host_band_gap_eV": 6.44, "stable_charges": [1, -1], "transition_levels": [{"charges": "+1/-1", "above_valence_band_eV": 4.58, "below_conduction_band_eV": 1.86}], "formation_energy_with_fermi_level_at_valence_band_top_eV": {"+1": -3.1, "0": 2.23, "-1": 6.06}, "formation_energy_with_fermi_level_in_mid_gap_eV": 0.13, "growth_for_these_energies": {"favours_the_defect": "most", "chemical_potentials_from_elements_at_0_K_eV": {"La": -5.97, "Sr": -4.85}, "in_equilibrium_with": ["elemental C", "solid La₂(CO₃)₃ from our own calculations", "solid La₂O₂(CO₃) from the Materials Project"]}}, "ground_state": {"method": "r²SCAN", "program": "our DFT code", "energy_above_hull_meV_per_atom": 0, "magnetic_order": "none"}, "notes_on_the_results": {"notes": ["Aligned by the mean electrostatic potential, HSE06's valence-band top lies 0.89 eV below r²SCAN's, and its conduction-band bottom 0.46 eV above r²SCAN's, whose gap is 5.09 eV with the supercell's settings. Unless it is said below, a deep level stays put while those edges move, so its depth changes by that edge's shift.", "The level (+1/−1) takes more than one electron at once (negative U), and there the charge 0 lies 0.75 eV higher.", "At a charge of +1, it has 9 O at 2.48 to 2.65 Å and 3 C at 3.00 Å, where Sr had 9 O at 2.57 to 2.73 Å and 3 C at 3.05 Å. At a charge of −1, it has 9 O at 2.31 to 2.72 Å and 3 C at 2.80 to 3.09 Å, where Sr had 9 O at 2.57 to 2.73 Å and 3 C at 3.05 Å, and 2 C atoms have moved 0.7 Å off their sites.", "O₂ is taken as no richer than at 1000 K and 1 bar, and all else is at 0 K. With the Fermi level less than 3.10 eV above the valence-band top, or less than 0.38 eV below the conduction-band bottom, its energy is below zero, so it would form until it had pushed the Fermi level back."], "on_the_method": {"known_error": "Twenty donors' levels were 0.15 eV from measured ones on average, but the seven deeper than 0.1 eV were 0.4 off and the worst 1.4; formation energies were 0.5 eV off for Schottky and Frenkel pairs, nearly all in halides, and a like calculation of neutral oxygen vacancies was 0.8 eV off."}}, "run_times": {"this_property": ["Our DFT code, r²SCAN single point (20 atoms, 36 k-points): 4 s on 4 vCPUs (AMD EPYC).", "Our DFT code, HSE06 single point with band energies (20 atoms, 24 k-points, bands at 1 k-point): 35 s on 16 vCPUs (Intel Xeon).", "Our DFT code, r²SCAN single point with band energies (20 atoms, 90 k-points, bands at 4 k-points): 10 s on 4 vCPUs (AMD EPYC).", "Our DFT code, r²SCAN DFPT Γ-point phonons, permittivity and Born charges with their ground state (20 atoms, 36 k-points, further k-points of its own for the field's response): 32 s on 16 vCPUs (AMD EPYC).", "pydefect, finite-size charge corrections, 11 runs: 2 to 3 s each on 4 vCPUs, summing to 23 s.", "Its runs, timed or not, include those on the perfect crystal, and any on an element, but not those behind its hull of competing phases."]}}